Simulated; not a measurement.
{"material": "Fm-3m LaS(100) on Fm-3m YP(100)", "family": "joints between two conductors", "design": {"substrate": "YP", "film": "LaS", "fit": 1}, "method": "One abrupt interface between two stoichiometric slabs in vacuum, at 0 K, with the film strained to the substrate. Indices are on the axes of each space group's standard setting. Each crystal was relaxed beforehand in r²SCAN+rVV10 in VASP. The learned potential PET-MAD ranked its faces and endings, and with D3 chose the arrangement, and but for magnetic metals and some other magnets set the film's thinning and inner displacements and each slab's far face, which DFT holds as they are. r²SCAN+rVV10 in our DFT code (PAW, 480 eV, dipole correction) relaxed up to 6 Å on each side of the interface, and the same atoms of each slab alone, for up to three pairs of endings. The values are those of the pair with the highest work of separation less the cost of its two cuts, which is the potential's less what the bare slabs gain in DFT.", "check_against_measurements": {"summary": "The works were compared with published values for 30 pairs. The 6 pairs of solid elements, whose values rest on estimated surface energies, were 0.27 J/m² off (root mean square), but the 24 of a metal on a carbide, nitride or boride, mostly measured as liquid drops and then raised by 28% (the median by which the solid metals' calculated surface energies exceed their liquids' measured surface tensions), were 1.3 J/m² too high on average, and their differences hardly beat predicting none (1.15 against 1.26 J/m²). The work functions of 41 faces, nearly all of elements, were 0.31 eV off, and 0.11 eV too low on average. Works between other compounds, and the distance, are unchecked. About a fifth of the library was added after this comparison: most of its magnets, ordered alloys and semimetals, every crystal of over 24 atoms, and those with Pr, Nd or a noble gas.", "properties": {"work of separation": {"bar": "missed, with an error in a change of 1.18 J/m², against a bar of 0.45 and 1.44 for predicting no change", "least_change_taken_as_resolved": "1.45 J/m²"}, "contact potential": {"bar": "missed, with an error in a change of 0.41 eV, against a bar of 0.30 and 0.82 for predicting no change", "least_change_taken_as_resolved": "0.45 eV"}}}, "warnings": ["Nothing tests how far the two crystals would react in time, or whether this interface could be grown. Other faces, endings or oxygen contents can give very different values."], "caution": "Some of these results are doubtful; see the notes after them.", "substrate": {"formula": "YP", "space_group": "Fm-3m", "lattice_lengths_A": [5.67, 5.67, 5.67], "face": "(100)", "cells_in_the_ending": 1, "outer_planes_before_relaxing": "YP, YP at 2.8 Å", "on_the_relaxed_bare_face": "each element's outermost atom lies at a depth of 0.0 Å for P and 0.1 Å for Y", "bare_work_function_eV": 4.03}, "film": {"formula": "LaS", "space_group": "Fm-3m", "lattice_lengths_A": [5.866, 5.866, 5.866], "face": "(100)", "cells_in_the_ending": 1, "outer_planes_before_relaxing": "LaS, LaS at 2.9 Å", "on_the_relaxed_bare_face": "each element's outermost atom lies at a depth of 0.0 Å for S and 0.3 Å for La", "note": "The lattice lengths are the unstrained crystal's, and the bare levels the strained film's.", "bare_work_function_eV": 2.12}, "fit": "1 cell of LaS(100) on 1 of YP(100), with [01-1] along [011], in 16.1 Å² and 18 atoms; the film is strained by −3.3% and −3.3% in the plane and +1.1% along its normal", "values": {"work_of_separation_J_per_m2": 1.86, "shortest_distance_across_A": 2.9, "contact_potential_eV": -1.91}, "standard_errors": {"contact_potential_eV": 0.07}, "definitions": {"work_of_separation_J_per_m2": "The energy to part the interface into two relaxed slabs, with the film still strained.", "shortest_distance_across_A": "The shortest distance between an atom of the substrate and one of the film.", "contact_potential_eV": "The film's work function less the substrate's, on the bare faces that join.", "standard_errors": "Rough allowances for tied endings, a field in a slab, charge in r²SCAN's bands or a semimetal's gap on the k-mesh. They aren't statistical, and leave out the method's own error."}, "search": ["the learned potential PET-MAD, with D3's dispersion, relaxed 32 placings, and has a work of separation of 1.69 J/m² for this one", "YP ends, before relaxing and in one cell of its face, in YP, YP at 2.8 Å", "LaS ends, before relaxing and in one cell of its face, in LaS, LaS at 2.9 Å"], "other_endings": [], "bonding": "shortest distance across 2.90 Å (La–P, the film's atom first); contacts within 1.17 times their covalent radii and 0.7 Å of both atoms' shortest: La–P 6.2 per nm² at 2.90 Å, S–Y 6.2 per nm² at 2.93 Å", "structure": {"cell_A": [[4.009, 0.0, 0.0], [0.0, 4.009, 0.0], [0.0, 0.0, 38.4]], "symbols": "Y P Y P Y P Y P Y P La S La S La S La S", "substrate_atoms": 10, "positions_from_the_learned_potential_A": [[4.01, 0.0, 7.66], [2.0, 2.01, 7.54], [2.0, 2.01, 10.39], [4.01, 0.0, 10.42], [0.0, 0.0, 13.24], [2.0, 2.0, 13.24], [2.01, 2.0, 16.05], [0.0, 4.01, 16.08], [0.01, 4.0, 18.86], [2.01, 2.0, 18.9], [0.01, 4.0, 30.59], [2.02, 1.99, 30.86], [2.02, 1.99, 27.75], [0.01, 3.99, 27.75], [0.01, 4.0, 24.83], [2.02, 2.0, 24.79], [2.02, 2.0, 21.81], [0.01, 4.0, 21.8]], "relaxed_positions_A": [[4.01, 0.0, 7.66], [2.0, 2.01, 7.54], [2.0, 2.01, 10.39], [4.01, 0.0, 10.42], [0.0, 0.0, 13.24], [2.0, 2.0, 13.24], [2.01, 2.0, 16.05], [0.0, 4.01, 16.08], [0.0, 4.01, 18.86], [2.01, 2.0, 18.92], [0.0, 4.01, 30.56], [2.01, 2.0, 30.83], [2.01, 2.0, 27.72], [0.0, 4.0, 27.72], [0.0, 4.0, 24.84], [2.01, 2.0, 24.77], [2.01, 2.0, 21.82], [0.0, 4.01, 21.79]], "largest_force_eV_per_A": 0.016}, "notes_on_the_results": {"warnings": ["YP has few states at its Fermi level, which its faces, strain or doping can therefore move, and it's calculated without spin–orbit coupling. On this k-mesh its slab shows a gap of 0.15 eV, within which that level is unsure, and the standard errors allow half of it."]}, "run_times": ["structure search with the learned potential PET-MAD and D3 (18 atoms): 53 s on 16 vCPUs (Intel Xeon).", "r²SCAN+rVV10 relaxation of a slab in our DFT code, 3 runs (8 to 18 atoms): 13 to 72 s each on 16 vCPUs (AMD EPYC, Intel Xeon).", "r²SCAN+rVV10 single point of a slab in our DFT code, 3 runs (8 to 18 atoms): 19 to 62 s each on 16 vCPUs (AMD EPYC, Intel Xeon)."]}